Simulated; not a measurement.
{"formula": "MgZr6N", "space_group": "P-1", "property": "plasma frequency and Fermi velocity", "method": {"name": "r²SCAN", "program": "The DFT code and BoltzTraP2 26.3.1", "known_error": "In our tests on 28 metals, its plasma frequencies missed the measured ones by 13% in the median and were mostly too high, most of all in the magnets Fe and FeSn, at 1.7 and 2.6 times the measured."}, "notes": ["BoltzTraP2 interpolated the bands from 1801 irreducible k-points. The sums over the Fermi surface are at 300 K, without spin–orbit coupling. The plasma frequency is Drude's, unscreened. All electrons are taken to have one mean free path λ, which isn't calculated. Correlations that make electrons heavier are left out."], "structure": {"cell": {"a": 5.274, "b": 5.858, "c": 5.943, "alpha": 98.65, "beta": 112.75, "gamma": 89.47}, "sites": [["Mg", "1a", 0, 0, 0], ["Zr", "2i", 0.0873, 0.602, 0.2751], ["Zr", "2i", 0.3179, 0.1789, 0.5517], ["Zr", "2i", 0.4467, 0.6988, 0.8391], ["N", "1h", 0.5, 0.5, 0.5]], "relaxed_in": "r²SCAN", "starting_structure": "a calculated one from the Alexandria database"}, "values": {"plasma_frequency_eV": 2.2, "rms_fermi_velocity_1e5_m_per_s": 2.23, "resistivity_times_mean_free_path_1e-16_ohm_m2": 25.0, "lowest_plasma_frequency_eV": 1.76, "highest_plasma_frequency_eV": 2.53, "resistivity_times_mean_free_path_along_best_axis_1e-16_ohm_m2": 20.3, "resistivity_times_mean_free_path_along_worst_axis_1e-16_ohm_m2": 36.1}, "ground_state": {"method": "r²SCAN", "program": "dft", "energy_above_hull_meV_per_atom": 98, "magnetic_order": "none"}, "notes_on_the_results": {"notes": ["The plasma frequency is 2.53 eV at 20° from c, 2.23 at 13° from the normal to the ac plane and 1.76 at 19° from the normal to the bc plane, with a root mean square of 2.20. On their own k-mesh, these sums have 0.77 states per eV and atom at the Fermi level.", "The resistivity times λ is 20.3 × 10⁻¹⁶ Ω m² at 14° from [11−1], 23.2 at 19° from the normal to the ac plane and 36.1 at 20° from the normal to the bc plane, with a harmonic mean of 25.0."]}, "run_times": {"this_property": ["r²SCAN single point with band energies, 5 runs (8 atoms, 320 k-points): from 15 s (bands at 226 k-points) to 32 s (bands at 1,801 k-points) on 16 vCPUs (AMD EPYC), summing to 99 s.", "BoltzTraP2, band interpolation and Boltzmann transport, 3 runs (8 atoms, 6 bands): from 3 s (226 irreducible k-points) to 18 s (1,801 irreducible k-points) on 4 vCPUs (AMD EPYC), summing to 25 s.", "Together these used 28 vCPU-minutes."]}}